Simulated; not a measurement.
{"property": "how strain changes a hop's barrier", "host": "fluorite-type CaF2", "formula": "CaF2", "defect": "an interstitial Ge", "symbol": "Ge_i", "method": "Plane-wave PAW DFT, in a supercell of 120 sites with one k-point away from Γ, Gaussian smearing of 0.01 eV and no symmetry, at 0 K and without vibrations, dispersion or spin–orbit coupling. The starts are the lowest form and the highest saddle of the lowest path for long-range travel that a search with elastic bands had found in r²SCAN, without strain and with an older build. r²SCAN relaxed the atoms to 0.005 eV/Å without strain, and to 0.01 at each strain of the series. The saddle, to twice those forces, came from a minimum-mode search that tested its curvature and order once but not its ends, and was mostly followed by relaxations across that mode and our own Newton steps along it. HSE06 and PBEsol each moved the atoms again, without strain. Each method has its own lattice and elastic constants, and its cutoff's middle is 570 eV in r²SCAN, 510 eV in HSE06 and 510 eV in PBEsol. Each relaxed cell was searched for lower electronic states. A strained one starts from the unstrained structure and magnetic order, so another form may come lower under strain. Dipoles come from the stress less the perfect supercell's, averaged over the defect's own symmetry. Charged formation energies have Kumagai and Oba's correction, with r²SCAN's static permittivity and its slope in the strain. Their dipoles take the band edge's own slope, in place of the program's estimated offset. A barrier is a plain difference of energies.", "known_error": "This kind missed its check against measurements. The main methods missed five measured migration volumes, all small, by 93% of their mean size on average. Only one was in a host with a gap, germanium, where r²SCAN has the right sign but over twice the size. No saddle's anisotropy was checked. A migration volume can depend on the supercell's size, mostly in oxides and Ge. In r²SCAN a larger supercell changed 13 of 77 migration volumes by over 10% and 0.5 Å³, with a median of 19% among those. Ten of them were among the 32 in oxides, and two among the five in Ge.", "definitions": "Strain and stress are positive in tension. The conventional cell's a lies along x and its b in the plane of x and y, and tensors are listed as xx, yy, zz, yz, xz and xy. The elastic dipole is minus the formation energy's slope in the strain, with the atoms' chemical potentials fixed. The relaxation volume is that energy's slope in the pressure, where 1 Å³ is 6.24 meV/GPa. It's the crystal's change of volume at a fixed number of sites. An atom's listed neighbours are only its nearest, and may leave out bonds that are over about a tenth longer. A charged defect's values depend on where its electrons go, and have the Fermi level tied to the valence band's top unless they name the conduction band. Where a strain splits either edge, dipoles and slopes take its mean. The barrier is the saddle's energy over the lowest form's, which needn't lie beside it, and leaves out the defect's formation. The migration dipole is the saddle's less the mean over the lowest form's orientations, and a positive migration volume means that pressure raises the barrier. Under biaxial strain the crystal is a film on the named plane with a free face, and under uniaxial stress a bar along the named direction with free sides, both by linear elasticity. Slopes are for the printed orientation under each equivalent plane or direction. The series takes at each sign the one that lowers the energy most, as if the defect could turn, and does so for the form and the saddle separately, so it gives the easiest copy of this hop, which needn't be enough for long-range travel. The barrier's slopes hold only while a strain splits the lowest form's orientations by less than kT.", "notes": ["In its lowest form the added Ge has taken a site of Ca, and the atom between the sites is the Ca that it ousted.", "In the search its energy depended noticeably on the supercell's size.", "This charge needn't be the stable one at a given Fermi level.", "The series changes the barrier by more than the margin at which the search met another form. No such rival was strained, so at the larger strains this needn't be the barrier to travel."], "host_crystal": {"space_group": "Fm-3m", "a_b_c_Å": {"r²SCAN": [5.438, 5.438, 5.438], "HSE06": [5.468, 5.468, 5.468], "PBEsol": [5.42, 5.42, 5.42]}, "volume_per_atom_Å3": {"r²SCAN": 13.4, "HSE06": 13.62, "PBEsol": 13.27}, "bulk_modulus_GPa": {"r²SCAN": 89, "HSE06": 83, "PBEsol": 86}, "elastic_constants_in_r²SCAN_GPa": {"C11": 172, "C12": 48, "C44": 35}, "band_gap_eV": {"r²SCAN": 8.03, "HSE06": 9.34, "PBEsol": 7.24}, "gap_under_pressure_meV_per_GPa": {"r²SCAN": 67.1, "HSE06": 76.0, "PBEsol": 67.5}}, "lowest_form": {"charge": 2, "net_spin_μB": 0, "structure_in_r²SCAN": {"point_group_within_0.1_Å": "4mm", "in_words": "One Ge has 4 F at 2.01 Å, and lies 0.49 Å from a site of Ca, which in the perfect crystal has 8 neighbours at a mean 2.35 Å. One Ca lies between the sites, with 4 F at 2.25 Å, 4 F at 2.41 to 2.42 Å, 1 Ge at 2.95 Å, 4 Ca at 3.00 Å and 1 Ca at 3.15 Å.", "nearest_atoms_Å": ["Ca -1.48 0.00 0.00", "Ge 1.48 0.00 0.00", "F 2.38 -1.26 -1.26", "F 2.38 1.27 1.27", "F 2.38 1.27 -1.27", "F 2.38 -1.27 1.27", "F -0.53 1.44 1.44", "F -0.53 -1.45 -1.45", "F -0.53 1.44 -1.45", "F -0.53 -1.45 1.44", "F -3.05 -1.30 -1.30", "F -3.05 1.30 -1.29", "F -3.05 -1.29 1.30", "F -3.05 1.30 1.30", "Ca -1.74 0.00 -2.99", "Ca -1.74 -2.99 0.00", "Ca -1.75 2.98 0.00", "Ca -1.75 0.00 2.98", "Ca -4.63 0.00 0.00"]}, "Bader_charges_and_volumes_in_r²SCAN": "Ge +1.54 e and 14.0 Å³; Ca +1.61 e and 10.2 Å³; the perfect host's Ca +1.69 e and 11.3 Å³; the perfect host's F -0.85 e and 14.4 Å³", "elastic_dipole_eV": {"r²SCAN": [13.5, 12.5, 12.5, 0.0, 0.0, 0.0], "HSE06": [13.2, 12.1, 12.1, 0.0, 0.0, 0.0], "PBEsol": [12.8, 12.3, 12.3, 0.0, 0.0, 0.0]}, "relaxation_volume_Å3": {"r²SCAN": 23.0, "HSE06": 23.9, "PBEsol": 23.2}, "relaxation_volume_with_the_Fermi_level_at_the_conduction_band_Å3": {"r²SCAN": 44.5, "HSE06": 48.3, "PBEsol": 44.8}}, "saddle": {"charge": 2, "net_spin_μB": 0, "structure_in_r²SCAN": {"point_group_within_0.1_Å": "1", "in_words": "One Ge has 3 F at 1.83 to 1.91 Å and 1 Ca at 2.66 Å, and lies 0.84 Å from a site of F, which in the perfect crystal has 4 neighbours at a mean 2.35 Å. One F lies between the sites, with 1 Ge at 1.83 Å and 2 Ca at 2.30 to 2.31 Å. One F lies between the sites, with 1 Ge at 1.91 Å and 2 Ca at 2.33 to 2.40 Å. A site of F, which in the perfect crystal has 4 neighbours at a mean 2.35 Å, is empty, with 4 Ca at 2.48 to 2.65 Å from its middle. The host's other largest moves are F by 0.80 Å, Ca by 0.74 Å, F by 0.71 Å and Ca by 0.66 Å.", "nearest_atoms_Å": ["F 1.46 -0.42 -0.94", "Ge 1.12 0.31 0.71", "F -0.73 0.02 0.29", "F 0.83 2.02 0.00", "Ca -0.49 -1.44 -1.61", "Ca 2.42 1.50 -1.78", "Ca -0.95 1.83 1.74", "F 0.40 0.52 2.99", "Ca -3.27 -1.35 1.37", "Ca -3.28 1.53 -1.51", "Ca 2.67 -1.74 1.37"]}, "Bader_charges_and_volumes_in_r²SCAN": "Ge +1.49 e and 13.8 Å³; F -0.77 e and 11.4 Å³; F -0.79 e and 14.5 Å³", "elastic_dipole_eV": {"r²SCAN": [22.1, 20.1, 25.0, -0.7, -1.8, -5.6], "HSE06": [22.1, 19.5, 24.3, -1.3, -2.3, -5.7], "PBEsol": [21.2, 19.9, 23.9, -0.8, -1.6, -5.5]}, "relaxation_volume_Å3": {"r²SCAN": 40.1, "HSE06": 42.2, "PBEsol": 40.2}, "relaxation_volume_with_the_Fermi_level_at_the_conduction_band_Å3": {"r²SCAN": 61.6, "HSE06": 66.6, "PBEsol": 61.8}}, "hop": {"largest_moves_between_its_ends": "Ge by (-2.1, -2.7, 0.0) Å", "barrier_eV": {"r²SCAN": 2.12, "HSE06": 1.91, "PBEsol": 1.99}, "migration_dipole_eV": {"r²SCAN": [9.2, 7.2, 12.0, -0.7, -1.8, -5.6], "HSE06": [9.6, 7.0, 11.8, -1.3, -2.3, -5.7], "PBEsol": [8.7, 7.3, 11.4, -0.8, -1.6, -5.5]}, "migration_volume_Å3": {"r²SCAN": 17.0, "HSE06": 18.2, "PBEsol": 16.9}, "slopes_of_the_barrier": {"meV_per_%_of_biaxial_strain": {"(0 0 1)": {"r²SCAN": -96, "HSE06": -104, "PBEsol": -96}, "(0 1 0)": {"r²SCAN": -171, "HSE06": -178, "PBEsol": -159}, "(1 0 0)": {"r²SCAN": -141, "HSE06": -138, "PBEsol": -138}}, "meV_per_%_of_strain_under_uniaxial_stress": {"[1 1 0]": {"r²SCAN": 57, "HSE06": 57, "PBEsol": 58}, "[1 -1 0]": {"r²SCAN": -108, "HSE06": -111, "PBEsol": -107}, "[1 0 -1]": {"r²SCAN": -72, "HSE06": -80, "PBEsol": -65}, "[0 1 1]": {"r²SCAN": -28, "HSE06": -17, "PBEsol": -24}, "[1 0 1]": {"r²SCAN": -18, "HSE06": -12, "PBEsol": -17}, "[0 1 -1]": {"r²SCAN": -47, "HSE06": -54, "PBEsol": -47}}}, "classical_rates_with_an_assumed_prefactor_of_1e13_per_s": {"at_400_°C": {"log10_of_hops_per_s": {"r²SCAN": -2.9, "HSE06": -1.3, "PBEsol": -1.9}, "factor_at_1_GPa_of_pressure": {"r²SCAN": 0.16, "HSE06": 0.14, "PBEsol": 0.16}, "range_of_the_methods_in_decades": 1.6}}}, "agreement_of_the_methods": "Each of the defect's volumes and slopes has 3 methods. Of the 14 that aren't close to zero, they agree on every sign, and their range is a median 8% of the largest size.", "series_in_r²SCAN": {"hydrostatic_pressure": {"volume_change_%": [-1.5, 0.0, 1.5], "pressure_GPa": [1.39, 0.0, -1.29], "lowest_form": {"mean_distance_from_Ge_to_its_4_nearest_F_Å": [2.005, 2.009, 2.012]}, "saddle": {"mean_distance_from_Ge_to_its_3_nearest_F_Å": [1.875, 1.875, 1.875]}, "barrier_eV": [2.265, 2.122, 1.981]}, "biaxial_strain_on_(0 0 1)_unless_another_is_named": {"strain_%": [-2.0, -1.0, 0.0, 1.0, 2.0], "stress_GPa": [-4.1, -1.99, 0.0, 1.87, 3.64], "volume_change_per_unit_strain": 1.44, "lowest_form": {"plane": ["(1 0 0)", "(1 0 0)", null, "(0 0 1)", "(0 0 1)"], "mean_distance_from_Ge_to_its_4_nearest_F_Å": [2.001, 2.005, 2.009, 2.011, 2.013]}, "saddle": {"plane": ["(0 0 1)", "(0 0 1)", null, "(0 1 0)", "(0 1 0)"], "mean_distance_from_Ge_to_its_3_nearest_F_Å": [1.879, 1.876, 1.875, 1.871, 1.868]}, "barrier_eV": [2.267, 2.211, 2.122, 1.946, 1.752]}, "uniaxial_stress_along_[1 1 0]_unless_another_is_named": {"strain_%": [-1.0, 0.0, 1.0], "stress_GPa": [-1.04, 0.0, 1.02], "volume_change_per_unit_strain": 0.38, "lowest_form": {"direction": ["[0 1 1]", null, "[1 1 0]"], "mean_distance_from_Ge_to_its_4_nearest_F_Å": [2.008, 2.009, 2.01]}, "saddle": {"direction": ["[1 1 0]", null, "[1 -1 0]"], "mean_distance_from_Ge_to_its_3_nearest_F_Å": [1.879, 1.875, 1.879]}, "barrier_eV": [2.066, 2.122, 2.009]}}, "run_times": ["r²SCAN relaxation and search for lower states of the perfect supercell, in the DFT code (120 atoms): 142 s on 8 vCPUs (AMD EPYC).", "r²SCAN relaxation and search for lower states, in the DFT code (121 atoms): 159 s on 8 vCPUs (AMD EPYC 9755).", "r²SCAN relaxations and searches for lower states under strain of the perfect supercell, in the DFT code, 7 runs (120 atoms): 178 to 493 s each on 8 vCPUs (AMD EPYC).", "r²SCAN relaxations and searches for lower states under strain, in the DFT code (121 atoms): 1,162 s on 8 vCPUs (AMD EPYC 9755).", "r²SCAN saddle search and search for lower states, in the DFT code (121 atoms): 738 s on 8 vCPUs (AMD EPYC 9755).", "r²SCAN saddle searches and searches for lower states under strain, in the DFT code (121 atoms): 1,199 s on 8 vCPUs (AMD EPYC 9755).", "HSE06 relaxation and search for lower states of the perfect supercell, in the DFT code (120 atoms): 22 s on one H200.", "HSE06 relaxation and search for lower states, in the DFT code (121 atoms): 35 s on one H100.", "HSE06 saddle search and search for lower states, in the DFT code (121 atoms): 33 s on one H100.", "PBEsol relaxation and search for lower states of the perfect supercell, in the DFT code (120 atoms): 75 s on 8 vCPUs (AMD EPYC).", "PBEsol relaxation and search for lower states, in the DFT code (121 atoms): 105 s on 8 vCPUs (AMD EPYC 9755).", "PBEsol saddle search and search for lower states, in the DFT code (121 atoms): 99 s on 8 vCPUs (AMD EPYC 9755)."]}